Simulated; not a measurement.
{"material": "amorphous SiO₂/largely crystalline HfO₂ with an oxide layer of 75% Ag and 25% Ti", "family": "dipole layers between amorphous silica and largely crystalline hafnia", "design": {"dopant": "Ag", "codopant": "Ti", "share": 25}, "added_cations_1e14_per_cm2": {"Ag": 5.44, "Ti": 1.81}, "method": "Learned potentials made this structure. NEP89 quenched the two films, and PET-MAD relaxed them, and then, with every mass set to 25 u, melted the middle of the stack at 5000 K, held it at 3200 K for 4.5 ps, cooled it to 1400 K in 9 ps and then to 100 K, and relaxed it. r²SCAN at 500 eV (PAW, Γ point, dipole correction) then relaxed it for up to 12 steps, towards 0.12 eV/Å. Atoms tagged 0 stayed where the potentials put them, and those tagged 2 moved as one body. The undoped stacks' and crystalline oxides' values were calculated beforehand in the DFT code, with the same PAW files. A threshold shift is the vacuum step of a blank, which is the same stack with a layer of HfO₂, less this stack's.", "check_against_measurements": "This method missed its check: for six elements, differences between mean shifts were 0.32 V off, where 0.25 was allowed and predicting no change gives 0.44. That supports a large change's direction, and not its size. The other quantities are unchecked. No measured shift was compared for Ag. Measured with Ti alone, in other stacks: about +0.25 V for 1 nm of its oxide (Maeng et al., Applied Physics Letters 96, 082905, 2010).", "limits": "There is no silicon channel, gate metal or fixed charge, and the layer was put at the interface by hand. The potentials have no explicit long-range electrostatics. PET-MAD's energies favour large dipoles more than r²SCAN's do, so it probably exaggerates differences between layers. The slab's free faces can set its gap. The melt's height is fixed by an assumed volume for each oxide, which the added thickness mostly repeats.", "note": "This is one small glass. Its step scatters from glass to glass by 0.6 to 1.2 V, depending on the layer, so only the mean of many is a prediction. A state's shares are as the DFT code divides it among the atoms, and another division would give other shares.", "zero_of_the_shifts": "The blank only adds HfO₂ to HfO₂, which should shift nothing, yet its vacuum step lies 0.26 ± 0.05 V from that of the stack with no layer, for an unknown cause. So the zero of these shifts is unsure by about that much, and those from the blank were mostly more negative than the measured ones.", "threshold_shift_of_all_cells_V": {"mean": -0.882, "standard_error": 0.079, "cells": 122, "mean_from_the_stack_with_no_layer": -0.603}, "r2SCAN": {"vacuum_step_hafnia_less_silica_eV": -0.559, "slab_gap_eV": 2.146, "highest_filled_state_shares": {"O": 0.4, "Si": 0.01, "Hf": 0.01, "Ag": 0.55, "Ti": 0.03}, "lowest_empty_state_shares": {"O": 0.41, "Si": 0.03, "Hf": 0.03, "Ag": 0.49, "Ti": 0.04}, "threshold_shift_V": -0.215, "largest_force_left_eV_per_angstrom": 0.068, "dopants": {"Ag": {"effective_coordination_number": 3.0, "oxygen_bond_angstrom": 2.255, "share_of_its_oxygens_on_Si": 0.33, "share_of_its_oxygens_on_Hf": 0.75}, "Ti": {"effective_coordination_number": 4.16, "oxygen_bond_angstrom": 1.879, "share_of_its_oxygens_on_Si": 0.11, "share_of_its_oxygens_on_Hf": 0.89}}, "Si_O_Si_bridges": 46, "oxygens_on_one_Si": 4, "O_O_bonds": 0}, "structure_from_the_learned_potentials": {"cell_angstrom": [10.5, 10.5, 29.0], "elements": "O O O O O O Si O O O O Si O Si O O O O O O Si Si O O O Si O O Si Si O O Si O O O Si Si O O O Si O Si O Si O O O O O Si Si Si O O Si Si O Si O Si O Si O O O Si O O O Si O O O Hf O O O Hf Hf Hf O O O Hf Hf O O O O O O O O O O O Hf O O Hf O Hf O Hf O O Hf Hf O O Hf O O Hf Hf Hf O O O O O Hf Hf Hf O O O O O O Hf O O O Hf Hf O O Hf Hf O O Ag O Ag O Ag Ag O Ti O Ti O Ag Ag O O", "tags": "100011010110110101000100011010111101001101001011100110001101101100100010121122221211212212122221111112212112212121122112222121111212211211122212111111111111111", "positions_angstrom": [[10.49, 5.507, 12.701], [0.661, 9.747, 8.382], [6.392, 0.08, 6.117], [7.056, 6.276, 8.007], [9.179, 1.127, 11.919], [6.552, 4.449, 9.861], [3.548, 4.322, 8.628], [0.912, 0.286, 13.176], [1.014, 5.761, 5.759], [2.256, 8.672, 10.338], [7.544, 10.055, 13.336], [2.032, 4.522, 6.058], [4.9, 4.412, 11.862], [6.402, 9.486, 10.152], [0.21, 8.219, 6.264], [8.626, 2.152, 9.678], [8.786, 9.761, 7.106], [3.554, 5.407, 9.803], [6.623, 9.384, 8.531], [3.448, 2.837, 9.276], [7.683, 5.137, 8.937], [3.567, 8.555, 11.315], [4.848, 4.446, 7.659], [6.923, 8.059, 6.181], [3.56, 4.6, 5.406], [10.281, 6.086, 9.713], [7.061, 2.774, 11.786], [0.083, 6.417, 8.17], [1.664, 10.013, 9.625], [8.781, 2.547, 8.131], [7.274, 8.503, 11.106], [2.418, 4.771, 12.176], [1.728, 9.385, 13.477], [3.152, 9.399, 12.651], [0.452, 0.403, 6.003], [0.654, 2.821, 12.138], [10.4, 6.648, 6.56], [6.131, 1.59, 6.684], [0.608, 4.765, 10.25], [8.852, 7.661, 12.952], [1.228, 3.154, 5.609], [0.848, 4.404, 11.816], [7.602, 1.926, 7.243], [0.953, 1.858, 6.57], [0.022, 7.284, 10.776], [5.069, 4.354, 6.052], [8.727, 5.796, 9.946], [4.861, 9.16, 10.573], [7.277, 5.419, 12.312], [2.431, 1.623, 7.179], [10.278, 2.245, 7.624], [0.29, 1.204, 11.969], [7.905, 1.599, 11.025], [3.51, 1.493, 8.371], [5.62, 2.829, 5.732], [5.017, 1.381, 7.837], [7.468, 8.531, 12.747], [6.546, 4.306, 11.486], [8.871, 6.285, 6.074], [3.704, 5.437, 11.399], [0.922, 0.564, 10.618], [7.275, 6.494, 6.415], [6.222, 8.088, 13.705], [10.257, 7.142, 12.38], [2.263, 4.556, 7.67], [8.531, 4.134, 7.999], [6.818, 0.497, 10.582], [10.399, 9.663, 6.936], [6.222, 5.468, 5.66], [3.064, 0.186, 9.181], [0.912, 8.045, 13.052], [7.186, 9.444, 6.996], [7.721, 3.568, 15.888], [4.176, 10.213, 23.582], [4.522, 9.487, 16.386], [9.284, 2.518, 19.434], [9.413, 2.566, 21.58], [7.673, 7.773, 23.536], [7.679, 10.216, 23.585], [5.924, 3.814, 23.164], [6.315, 10.001, 14.928], [7.675, 1.155, 22.059], [9.5, 1.213, 17.916], [7.745, 3.666, 19.064], [4.174, 2.52, 23.532], [0.93, 5.427, 18.07], [4.179, 6.4, 22.059], [9.426, 0.036, 21.771], [5.212, 1.29, 14.869], [4.173, 4.963, 23.59], [4.395, 9.178, 19.364], [2.419, 2.56, 21.579], [0.679, 4.96, 23.594], [9.421, 7.814, 21.579], [5.928, 0.037, 21.767], [9.718, 9.207, 17.608], [5.654, 6.524, 17.804], [2.336, 9.327, 17.82], [2.489, 7.935, 19.493], [7.691, 6.711, 19.972], [5.356, 3.62, 17.928], [5.928, 9.065, 23.157], [5.922, 2.563, 21.576], [4.063, 0.147, 18.101], [7.674, 4.965, 23.594], [9.373, 7.868, 19.314], [5.839, 1.134, 17.883], [0.669, 2.518, 23.535], [9.423, 3.815, 23.169], [5.959, 7.678, 19.42], [5.927, 5.284, 21.774], [3.752, 6.758, 15.6], [7.676, 6.403, 22.064], [4.122, 1.612, 19.844], [1.124, 4.711, 16.249], [2.43, 9.062, 23.157], [0.68, 6.397, 22.062], [6.095, 2.539, 16.22], [7.462, 0.824, 16.015], [2.435, 7.809, 21.572], [7.668, 2.522, 23.537], [4.183, 7.771, 23.53], [9.427, 5.288, 21.782], [2.284, 2.703, 19.435], [4.176, 1.151, 22.057], [0.643, 0.013, 18.333], [0.881, 6.591, 19.906], [7.668, 1.292, 19.992], [0.689, 1.333, 19.95], [0.684, 7.768, 23.529], [2.518, 6.835, 17.724], [2.427, 5.282, 21.772], [9.427, 9.066, 23.162], [4.133, 6.705, 19.99], [7.525, 9.045, 18.948], [0.677, 10.209, 23.588], [6.115, 2.502, 19.451], [4.246, 5.264, 17.214], [7.299, 8.885, 16.293], [2.424, 0.034, 21.768], [0.675, 1.15, 22.062], [2.425, 3.814, 23.164], [0.431, 3.743, 19.118], [5.928, 7.812, 21.572], [8.03, 4.724, 14.137], [2.036, 9.177, 15.042], [4.604, 2.78, 13.434], [9.69, 6.453, 17.964], [5.695, 6.096, 14.456], [7.717, 5.451, 17.376], [2.343, 1.341, 17.933], [8.046, 10.057, 17.379], [2.865, 4.361, 18.511], [3.093, 8.295, 16.255], [0.632, 9.098, 19.726], [9.796, 3.756, 16.055], [2.398, 5.087, 14.537], [3.834, 6.999, 11.768], [4.821, 4.192, 15.558]]}, "structure_after_r2SCAN": {"cell_angstrom": [10.5, 10.5, 29.0], "elements": "O O O O O O Si O O O O Si O Si O O O O O O Si Si O O O Si O O Si Si O O Si O O O Si Si O O O Si O Si O Si O O O O O Si Si Si O O Si Si O Si O Si O Si O O O Si O O O Si O O O Hf O O O Hf Hf Hf O O O Hf Hf O O O O O O O O O O O Hf O O Hf O Hf O Hf O O Hf Hf O O Hf O O Hf Hf Hf O O O O O Hf Hf Hf O O O O O O Hf O O O Hf Hf O O Hf Hf O O Ag O Ag O Ag Ag O Ti O Ti O Ag Ag O O", "tags": "100011010110110101000100011010111101001101001011100110001101101100100010121122221211212212122221111112212112212121122112222121111212211211122212111111111111111", "positions_angstrom": [[10.589, 5.455, 12.707], [0.661, 9.747, 8.382], [6.392, 0.08, 6.117], [7.056, 6.276, 8.007], [9.233, 1.164, 11.93], [6.563, 4.434, 9.849], [3.548, 4.322, 8.628], [0.954, 0.243, 13.221], [1.014, 5.761, 5.759], [2.302, 8.621, 10.274], [7.748, 9.979, 13.268], [2.032, 4.522, 6.058], [4.964, 4.44, 11.862], [6.446, 9.443, 10.154], [0.21, 8.219, 6.264], [8.642, 2.131, 9.67], [8.786, 9.761, 7.106], [3.591, 5.417, 9.787], [6.623, 9.384, 8.531], [3.448, 2.837, 9.276], [7.683, 5.137, 8.937], [3.597, 8.534, 11.278], [4.848, 4.446, 7.659], [6.923, 8.059, 6.181], [3.56, 4.6, 5.406], [10.306, 6.046, 9.715], [7.036, 2.706, 11.749], [0.083, 6.417, 8.17], [1.681, 9.978, 9.622], [8.781, 2.547, 8.131], [7.335, 8.432, 11.054], [2.488, 4.72, 12.126], [1.807, 9.348, 13.491], [3.171, 9.41, 12.58], [0.452, 0.403, 6.003], [0.746, 2.773, 12.142], [10.4, 6.648, 6.56], [6.131, 1.59, 6.684], [0.616, 4.706, 10.237], [8.929, 7.568, 12.907], [1.228, 3.154, 5.609], [0.916, 4.356, 11.804], [7.602, 1.926, 7.243], [0.953, 1.858, 6.57], [0.105, 7.225, 10.78], [5.069, 4.354, 6.052], [8.741, 5.796, 9.932], [4.904, 9.136, 10.557], [7.421, 5.296, 12.286], [2.431, 1.623, 7.179], [10.278, 2.245, 7.624], [0.346, 1.163, 12.004], [7.949, 1.562, 11.024], [3.51, 1.493, 8.371], [5.62, 2.829, 5.732], [5.017, 1.381, 7.837], [7.578, 8.468, 12.691], [6.58, 4.255, 11.47], [8.871, 6.285, 6.074], [3.754, 5.432, 11.385], [0.938, 0.485, 10.653], [7.275, 6.494, 6.415], [6.326, 8.069, 13.649], [10.356, 7.08, 12.389], [2.263, 4.556, 7.67], [8.531, 4.134, 7.999], [6.89, 0.434, 10.597], [10.399, 9.663, 6.936], [6.222, 5.468, 5.66], [3.064, 0.186, 9.181], [0.981, 8.015, 13.068], [7.186, 9.444, 6.996], [8.103, 3.43, 15.839], [4.573, 10.106, 23.519], [4.848, 9.407, 16.297], [9.674, 2.386, 19.361], [9.809, 2.46, 21.518], [8.069, 7.666, 23.474], [8.075, 10.109, 23.522], [6.32, 3.707, 23.102], [6.599, 9.922, 14.92], [8.072, 1.049, 21.997], [9.893, 1.076, 17.854], [8.151, 3.546, 18.986], [4.571, 2.413, 23.469], [1.317, 5.298, 18.015], [4.575, 6.294, 21.996], [9.822, -0.07, 21.708], [5.544, 1.244, 14.851], [4.57, 4.857, 23.527], [4.794, 9.073, 19.303], [2.815, 2.453, 21.517], [1.075, 4.853, 23.532], [9.817, 7.707, 21.516], [6.324, -0.07, 21.705], [10.128, 9.062, 17.522], [6.049, 6.475, 17.721], [2.733, 9.209, 17.785], [2.887, 7.814, 19.435], [8.086, 6.613, 19.908], [5.758, 3.582, 17.907], [6.325, 8.959, 23.094], [6.318, 2.457, 21.514], [4.437, 0.047, 18.053], [8.07, 4.858, 23.531], [9.775, 7.742, 19.241], [6.172, 1.076, 17.832], [1.065, 2.411, 23.472], [9.819, 3.708, 23.106], [6.361, 7.584, 19.362], [6.324, 5.178, 21.712], [4.065, 6.684, 15.543], [8.072, 6.297, 22.002], [4.5, 1.495, 19.791], [1.492, 4.641, 16.171], [2.826, 8.956, 23.095], [1.076, 6.291, 21.999], [6.46, 2.448, 16.195], [7.792, 0.71, 15.998], [2.831, 7.702, 21.51], [8.065, 2.415, 23.475], [4.579, 7.664, 23.467], [9.824, 5.181, 21.72], [2.662, 2.58, 19.377], [4.572, 1.044, 21.994], [1.027, -0.107, 18.265], [1.27, 6.476, 19.842], [8.045, 1.187, 19.927], [1.08, 1.21, 19.887], [1.081, 7.662, 23.466], [2.898, 6.718, 17.672], [2.824, 5.175, 21.709], [9.823, 8.96, 23.1], [4.534, 6.582, 19.913], [7.919, 8.934, 18.85], [1.073, 10.102, 23.525], [6.508, 2.416, 19.402], [4.624, 5.192, 17.215], [7.682, 8.752, 16.178], [2.82, -0.073, 21.706], [1.071, 1.043, 21.999], [2.821, 3.707, 23.102], [0.816, 3.614, 19.053], [6.325, 7.706, 21.51], [8.116, 4.42, 14.025], [2.25, 9.115, 15.024], [4.707, 2.734, 13.496], [10.086, 6.332, 17.9], [5.967, 6.026, 14.381], [8.093, 5.422, 17.262], [2.723, 1.23, 17.868], [8.457, 9.901, 17.275], [3.238, 4.242, 18.459], [3.401, 8.207, 16.174], [1.014, 8.986, 19.663], [10.142, 3.793, 15.91], [2.92, 4.773, 14.524], [3.863, 6.99, 11.762], [5.124, 4.101, 15.548]]}, "run_times": ["melt and quench of 2 cells with the learned potential PET-MAD, 64 runs (159 atoms): 2,038 to 5,096 s each on 4 vCPUs (AMD EPYC, Intel Xeon).", "r²SCAN relaxation, 122 runs (159 atoms): 91 to 1,051 s each on 16 vCPUs (AMD EPYC, Intel Xeon).", "HSE06 single point, 4 runs (159 atoms): 439 to 852 s each on 16 vCPUs (AMD EPYC, Intel Xeon)."]}